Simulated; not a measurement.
{"material": "amorphous In₇₄Zn₂₆ oxide", "nominal_atomic_percent": {"In": 31.22, "O": 57.81, "Zn": 10.97}, "how_its_cells_were_made": "The learned potential PET-MAD-S 1.6 cooled 6 melts of about 100 atoms (starting temperature 3100 to 3700 K) at 69 to 250 K/ps, with its pressure corrected to DFT's, to 45% of their starting temperature, and then to 300 K in a few ps. VASP, in r²SCAN+rVV10 without spin, then relaxed each glass's atoms and volume at 0 K. Springs kept the hot anions from pairing. So fast a quench leaves more disorder than a real glass has, and the composition may really crystallise or unmix.", "cells": 6, "density": {"method": "The volume that VASP's r²SCAN+rVV10 gave after the learned potential's quench.", "known_error": "It was 4% from the measured density (root mean square) in 45 oxide glasses and dense films.", "g_per_cm3": 6.61}, "thermal_conductivity": {"method": "Calculated by the harmonic theory of Allen and Feldman, in r²SCAN+rVV10 without spin, by our plane-wave PAW DFT code. That relaxed each cell's atoms again at its volume, to 0.003 eV/Å, and found its force constants by perturbation theory, at 500 eV and Γ. They were interpolated to 4×4×4 wavevectors, with the long-ranged forces of the Born charges. A mode's diffusivity sums its couplings to the others by the heat flux, and we gave that sum's delta function a Gaussian's standard deviation of 0.93 to 0.99 meV, which is four spacings of the lower half of the modes. The modes have Bose–Einstein statistics, and the structure is frozen at every temperature. Anharmonicity, the long free paths of sound waves, any electrons' heat and a film's interfaces are left out.", "known_error": "It usually reads low, and it failed its check on films. For about 55 bulk oxide glasses at room temperature, it gave a median 0.8 of the measured value, and 0.65 to 1.1 for eight in ten. About a quarter of those were measured as diffusivities, which we multiplied by our own heat capacities. For 19 oxide and nitride films the median was 0.8 too, but that range was 0.5 to 1.6, and it predicted the changes between one laboratory's films no better than assuming none. In–Zn and In–Ga–Zn oxides read 0.45 to 0.75, and no oxide of Hf or Zr could be checked. Other temperatures are nearly unchecked, and the cold values can be much lower still, as Si₃N₄'s was at 100 K.", "numerical_tests": "In tests on three to fourteen oxide cells each, other k-points, a higher cutoff or HSE06 moved the value at 300 K by under 2%. Twice the atoms moved Al₂O₃'s by 2%, and SiO₂'s by −1 ± 8%. VASP's force constants, with our own sum, agreed within 3% in two cells.", "at_300_k_w_per_m_k": 0.793, "its_standard_error_over_the_cells": 0.02, "by_cell_at_300_k_w_per_m_k": {"1": 0.836, "2": 0.822, "3": 0.784, "4": 0.804, "5": 0.727, "6": 0.787}, "thermal_diffusivity_at_300_k_mm2_per_s": 0.313, "by_temperature_w_per_m_k": {"100 K": 0.457, "150 K": 0.595, "200 K": 0.688, "250 K": 0.751, "300 K": 0.793, "400 K": 0.844, "500 K": 0.871, "600 K": 0.886}}, "minimum_thermal_conductivity": {"method": "Cahill and Pohl's formula, for comparison, with the speeds of sound from Voigt's averages of VASP's r²SCAN+rVV10 elastic constants. For those a learned potential proposed how the ions follow a strain.", "known_error": "For about 75 oxides and nitrides, the value at 300 K was a median 1.0 times the measured one, and 0.7 to 1.6 for eight in ten. Such cells' Young's moduli average about a fifth under the measured ones, so the speeds are probably a tenth low.", "longitudinal_and_transverse_speeds_km_per_s": [4.89, 2.42], "at_300_k_w_per_m_k": 0.88, "at_high_temperature_w_per_m_k": 0.97}, "thermodynamics": {"method": "Our harmonic sums over the same r²SCAN+rVV10 modes of our DFT code, at constant volume.", "known_error": "They weren't checked against measurements. They leave out anharmonicity, expansion, the glass transition and the configurational entropy.", "heat_capacity_j_per_g_k": {"100 K": 0.179, "150 K": 0.256, "200 K": 0.313, "250 K": 0.354, "300 K": 0.383, "400 K": 0.418, "500 K": 0.437, "600 K": 0.449}, "vibrational_entropy_at_300_k_j_per_k_and_mole_of_atoms": 23.0, "zero_point_energy_mev_per_atom": 58.7}, "vibrations": {"method": "Our sums over the same harmonic r²SCAN+rVV10 modes and Allen–Feldman diffusivities of our DFT code, with the cells pooled. A participation ratio is 1 where all atoms share a mode's energy equally.", "known_error": "They weren't checked against measurements. In four cells of various glasses, VASP's wavenumbers agreed within about 5 cm⁻¹ (root mean square). So small a cell describes the lowest band poorly, and overstates a localised mode's participation ratio.", "columns": ["per cent of the modes", "their mean diffusivity in mm²/s", "per cent of the conductivity at 300 K", "their mean participation ratio at Γ", "per cent of the infrared intensity at Γ, by the Born charges of every cell"], "by_wavenumber_per_cm": {"0 to 50": [2.2, 0.757, 6.6, 0.19, 0.3], "50 to 100": [10.5, 0.447, 18.5, 0.29, 1.6], "100 to 150": [13.2, 0.401, 20.4, 0.33, 2.4], "150 to 200": [10.0, 0.372, 13.9, 0.36, 4.4], "200 to 250": [8.6, 0.259, 8.1, 0.36, 6.1], "250 to 300": [7.0, 0.184, 4.4, 0.3, 9.7], "300 to 350": [6.7, 0.218, 4.7, 0.26, 13.0], "350 to 400": [6.8, 0.261, 5.4, 0.26, 17.7], "400 to 450": [6.9, 0.263, 5.2, 0.27, 17.4], "450 to 500": [6.8, 0.26, 4.7, 0.28, 10.8], "500 to 550": [6.7, 0.23, 3.7, 0.25, 6.8], "550 to 600": [6.2, 0.206, 2.8, 0.21, 5.0], "600 to 650": [4.9, 0.128, 1.2, 0.14, 2.5], "650 to 700": [2.7, 0.058, 0.3, 0.07, 1.7], "700 to 750": [0.8, 0.027, 0.0, 0.03, 0.6]}}, "dielectric_response": {"method": "Perturbation theory in r²SCAN+rVV10 by our DFT code, on a shifted 2×2×2 mesh, with the ions' part from the harmonic modes at Γ. One soft mode can dominate that part in a cell, so these are medians over every cell.", "known_error": "These weren't themselves checked against measurements. In 356 oxide cells both constants were a median 2% above those of a method in VASP, whose static constant erred by about 25% against measured oxides. That one was 1.6 to 1.8 times too high for five of nine films with much La or Zr, and only 0.4 to 0.6 of the four highest measured constants, those of Nb₂O₅, SrTa₂O₆, LaLuO₃ and a bismuth borate.", "electronic_dielectric_constant": 4.55, "static_dielectric_constant": 16.1, "mean_born_charges_e": {"In": 3.23, "O": -2.15, "Zn": 2.14}}, "notes_on_the_results": {"remarks": ["2 of the 6 melts showed Bragg peaks at first, and ended amorphous only when cooled again, faster."]}, "run_times": ["r²SCAN+rVV10 relaxation, perturbation theory with a field and Allen–Feldman sums in our DFT code, 6 runs (97 to 102 atoms): 649 to 882 s each on 16 vCPUs (AMD EPYC)."]}